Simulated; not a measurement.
{"formula": "LaTa7O19", "space_group": "P-6c2", "property": "core-level shift in X-ray photoemission", "of": {"line": "La 3d", "reference": "fcc lanthanum, in space group 225"}, "method": {"name": "r²SCAN without spin–orbit coupling, with a core electron taken out of one atom in a supercell of 162 atoms, and the valence electrons relaxed (ΔSCF). Our own script subtracts the reference crystal's result", "program": "VASP 6.6.1, with our DFT code and pydefect 0.10.1 for a charged supercell's images", "known_error": "We have set no line of La against a measurement, and it may miss by more than other elements' did. In our tests on 16 lines of oxides with a gap, 11 shifts were 0.4 to 1.5 eV above the measured ones, by 1.1 on average, and the others, which were Ti's and those of the narrow-gap Bi₂O₂Se, were up to 0.8 below them."}, "notes": ["The hole leaves the supercell charged. The screening part includes a correction of +0.26 eV for its periodic images, with the electrons' permittivity of 5.0 to 5.3 that our DFT code gives in r²SCAN.", "Counted from the valence band's top, as the known error's measurements of such crystals are too, a shift tells as much of that top as of the atom's charge. Counted from the Fermi level, as most spectra are, the line would lie higher by up to that top's real distance from the conduction band. The top is r²SCAN's, whose error differs between kinds of state, so a small shift between two crystals with unlike tops may be the functional's.", "A real line of La is often split, since a hole can change the filling of the f shell or couple to it, and this gives only one energy for it. The shell needn't screen the hole here as it does in the reference, which can itself shift the line by 1 eV or more. In our tests, a second code's shift was 0.7 eV lower than VASP's for La in LaN, and 1.2 for Ce in CeO₂.", "A positive shift is a higher binding energy than the reference's. The initial-state part is from the level's depth in the ground state, and the screening part is positive where the hole is screened less well than in the reference. Satellites, vibrations and surfaces are left out.", "The level's depth is from the crystal's own cell, and the screening part from two runs of the supercell with the same settings, with the hole and without. There the hole's atom is a species of its own, and the others may have softer PAW files.", "The reference was calculated at its structure as relaxed in r²SCAN.", "The remaining notes are on the crystal's structure and ground state.", "In a wide-gap oxide of Ti, V, Nb, Ta, Mo or W, the gap in r²SCAN is typically 0 to 15% below the measured edge of absorption, by our tests.", "With spin–orbit coupling a gap in r²SCAN is usually too narrow, so it needn't be nearer the real one than the gap without."], "caution": "Some of these results are doubtful; see the notes after them.", "structure": {"cell": {"a": 6.243, "c": 20.029}, "sites": [["La", "2a", 0, 0, 0], ["Ta", "2c", "1/3", "2/3", 0], ["Ta", "12l", 0.0265, 0.3351, 0.1563], ["O", "4g", 0, 0, 0.1327], ["O", "4h", "1/3", "2/3", 0.1681], ["O", "6k", 0.0425, 0.2905, 0.25], ["O", "12l", 0.0977, 0.3888, 0.0575], ["O", "12l", 0.4206, 0.0877, 0.6538]], "relaxed_in": "r²SCAN", "starting_structure": "a calculated one from the Materials Project"}, "values": {"binding_energy_shift_eV": 0.61, "initial_state_part_eV": -3.26, "screening_part_eV": 3.86, "counted_from": "the valence band's top", "reference_counted_from": "the Fermi level"}, "ground_state": {"method": "r²SCAN", "program": "our DFT code", "energy_above_hull_meV_per_atom": 0, "magnetic_order": "none"}, "notes_on_the_results": {"notes": ["Only the shift is given, since we have no measured line of the reference to set a scale.", "In r²SCAN, whose gaps are usually too narrow, the hole pulls an empty level down to the valence band, and 0.1 electrons fall into it. That makes the energy less sure than usual. If a real hole does so too, its line has satellites, and this is the energy of its best screened part.", "The remaining notes are on the crystal's structure and ground state.", "The ground state's band edges weren't searched for again with spin–orbit coupling, so its gap with that may be too wide."]}, "run_times": {"this_property": ["Our DFT code, r²SCAN DFPT permittivity and Born charges with their ground state (54 atoms, 32 k-points, further k-points of its own for the field's response): 53 s on 16 vCPUs (AMD EPYC).", "pydefect, image-charge correction: 2 s on 4 vCPUs (AMD EPYC).", "Its runs, timed or not, include those on its reference."]}}